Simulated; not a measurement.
{"formula": "Hf2Ti3Sb2", "space_group": "C2/m", "property": "magnetic moments under pressure", "method": {"name": "r²SCAN, from cells of slightly less and more volume with the shape and atoms relaxed, at 0 K", "program": "dft", "known_error": "In our tests of r²SCAN on three strongly magnetic metals, the net moment's fall with pressure was within 12% of the measured one in two of them, but three times too small in YFe₂, and in 29 crystals whose d ln m/d ln V was 1 or more, another meta-GGA found no magnetic order in half, and typically differed by a factor of two in the rest."}, "notes": ["The values leave out spin–orbit coupling.", "The remaining notes are on the crystal's structure and ground state.", "r²SCAN can give a metal moments that are too large, or that the real one lacks, and can choose the wrong order."], "values": {"log_moment_slope_with_log_volume": 3.4, "hydrostatic_bulk_modulus_GPa": 107}, "structure": {"cell": {"a": 10.564, "b": 3.857, "c": 7.344, "beta": 108.27}, "sites": [["Hf", "4i", 0.4022, 0, 0.2573], ["Ti", "2a", 0, 0, 0], ["Ti", "4i", 0.1241, 0, 0.4413], ["Sb", "4i", 0.3209, 0, 0.807]], "relaxed_in": "r²SCAN", "starting_structure": "a calculated one from the Alexandria database"}, "ground_state": {"method": "r²SCAN", "program": "dft", "energy_above_hull_meV_per_atom": 68, "magnetic_order": "antiferromagnetic"}, "notes_on_the_results": {"notes": ["With 2% less and more volume (steps of 0.02 in ln V), and the shape and atoms relaxed, in the same magnetic order, the pressure changes by +2.23 and −2.05 GPa, which is a bulk modulus of 107 GPa. Each 1% of volume changes a by 0.38%, b by 0.27% and c by 0.40%, and the angles too.", "The integral of the spin density's size, which is 0.55 μB per atom, changes by −7.24% when squeezed and by +6.35% when stretched, so d ln m/d ln V is 3.40."]}, "run_times": {"this_property": ["r²SCAN relaxation in a fixed cell, 9 runs (14 atoms, 336 k-points, spin-polarised): from 67 s (2 steps) to 4.9 min (5 steps) on 16 vCPUs, summing to 26 min."]}}